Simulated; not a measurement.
{"step": "Rh(acac)* + O* → Rh* + CH3C(O)2CHC(CH3)O*", "abbreviations": {"acac": "acetylacetonate, C5H7O2"}, "face": "Rh(111)", "about": "Part of a network of reactions for the thermal atomic layer deposition of Rh on itself. The slab was cut from the crystal at rev-vdW-DF2's lattice (a = 3.811 Å), and is 6.6 Å thick, with its lowest 50% of atoms held. In rev-vdW-DF2's tests of this slab with Cl, CO and an adatom, a finer k-mesh than the energies' moved an energy of adsorption by up to 0.01 eV (0.6%), a wider cell (where the site was the same) by 0.04 eV (2.1%), and more held layers by 0.06 eV (3.0%), where the percentages are of those energies' mean size. The clean slab has no moment in rev-vdW-DF2, but r²SCAN+rVV10 has a magnetic state that is 3 meV an atom lower, which isn't used.", "method": "Plane-wave PAW DFT in our DFT code. rev-vdW-DF2 made the structures and vibrations, from starts that learned potentials proposed, and r²SCAN+rVV10, optB88-vdW and RPBE are single points on those structures. optB88-vdW is close kin to rev-vdW-DF2, so their agreement shows little, and RPBE has no dispersion, so it binds large fragments too weakly. A star marks what is adsorbed. Each fragment is alone in its cell on a clean face, where a film that grows is crowded and rough. Energies are electronic, with no zero-point energy unless they say so. The slab is Rh64, with its lowest 32 atoms held, in a cell of 1.01 nm² by 25 Å, with a dipole correction. Its k-mesh is 2×2 shifted for structures and 3×3 shifted for energies, which are extrapolated from a Gaussian smearing of 0.2 eV. Each energy had a search for lower electronic states. rev-vdW-DF2's also tested for a magnet, and the other methods have spin only where it found one. Wavenumbers are with the slab held still, so by the reduced mass the stretch of a bond to one of its atoms is too low, by up to about half where that atom is much the lighter. Reactants and products are each at their lowest found, and apart, from runs that aren't among those timed here. Atoms count as bonded within 1.22 times the sum of their covalent radii plus 0.1 Å, and hollows of different stacking aren't told apart.", "search": "The learned potential PET-MAD began 32 scans, and refined the lowest. Another learned potential climbed from 32 copies of the lowest tops. DFT tried 2 of the lowest paths, and a lower one may exist. Moves between sites and conformers are taken to be faster than the step. One calculator jumped between all these structures, which is the likely cause of any warning on its trajectory's energy.", "known_errors": ["Against 15 barriers of small molecules on Ru, Rh, Ir and NiAl, derived from measurements (three are those of functionals that match molecular beams, one of them RPBE), the mean absolute error was 0.41 eV (46% of the mean size) in rev-vdW-DF2, 0.50 (55%) in r²SCAN+rVV10, 0.35 (39%) in optB88-vdW and 0.16 (18%) in RPBE. On average rev-vdW-DF2 put the 7 from the gas 0.56 eV (77%) too low, the 5 splittings on the surface 0.29 eV (31%) too low and the 3 recombinations 0.28 eV (22%) too high. In rev-vdW-DF2, 29 differences between them of over 0.2 eV (0.87 on average) were 58% off, and 86% had the right sign. So rev-vdW-DF2 missed our pass mark (0.2 eV and 25%, with differences under 50% off and 85% right in sign). RPBE met it. Trends between faces are barely tested. No measured case had a halogen, a precursor or a large ligand, or was on Mo or a silicide.", "In all 26 whole reactions that were checked against tabulated enthalpies (of metal halides, carbonyls and RuO₄), all four methods put the way from the gaseous precursor to the film too far uphill, by a mean 1.6 to 1.9 eV a molecule (47% to 57% of the mean size). Their spread doesn't show this error, and how it's shared among the steps is unknown.", "A random 162 steps were searched again on PET-MAD alone, about three times as hard and from another seed. In rev-vdW-DF2 its top was over 0.1 eV lower (about 14% of a typical barrier) in 24, and that much higher in 11. Only 10 of the lower ones were converged saddles that lead to the products, and those were at most 0.5 eV lower.", "As a test of the program alone, VASP made r²SCAN+rVV10 single points on the same structures for 1099 steps of smaller fragments without spin. Its barriers differed from our DFT code's by a mean 0.004 eV (0.6% of their mean size), and by at most 0.03."], "outcome": "The top is a saddle that was converged on DFT's forces, with a negative curvature along its mode. DFT relaxations from its two sides gave the structures before and after it. Those could stop at 0.05 eV/Å, so either may be a shelf and no true minimum. It's the highest point of a path of several stages, not all of which DFT followed.", "top_above_the_reactants_eV": {"rev-vdW-DF2": 1.37, "r²SCAN+rVV10": 1.42, "optB88-vdW": 1.38, "RPBE": 1.54, "range": "0.17 eV, 12% of their mean size (0.05 eV without RPBE)"}, "reaction_energy_eV": {"rev-vdW-DF2": 1.04, "r²SCAN+rVV10": 1.06, "optB88-vdW": 1.1, "RPBE": 1.2, "range": "0.16 eV, 15% of their mean size (0.06 eV without RPBE)", "signs": "agree"}, "rates": {"about": "By transition-state theory, at kT/h over the highest in free energy of the top and the two sides, with no tunnelling, diffusion or count of equivalent paths. Where two fragments meet, a constant is per site, and is to be multiplied by both coverages. The adsorbate's atoms vibrate harmonically on a rigid slab, with imaginary modes and those under 50 cm⁻¹ raised to that, which understates the entropy of what is loosely bound.", "°C": [200, 300, 400], "forward": {"rev-vdW-DF2_zero_point_change_to_the_top_eV": -0.02, "rev-vdW-DF2_prefactor_over_the_top_at_300_°C_per_s": "1.4e+12", "log10_rate_constant_per_s": {"rev-vdW-DF2": [-2.2, 0.3, 2.1], "r²SCAN+rVV10": [-2.8, -0.2, 1.7], "optB88-vdW": [-2.3, 0.2, 2.0], "RPBE": [-4.0, -1.2, 0.8], "range": [1.8, 1.5, 1.3], "range_without_RPBE": [0.6, 0.5, 0.4]}}, "backward": {"rev-vdW-DF2_zero_point_change_to_the_top_eV": -0.03, "rev-vdW-DF2_prefactor_over_the_top_at_300_°C_per_s": "1.1e+13", "log10_rate_constant_per_s": {"rev-vdW-DF2": [9.8, 10.4, 10.9], "r²SCAN+rVV10": [9.4, 10.1, 10.6], "optB88-vdW": [10.3, 10.8, 11.2], "RPBE": [9.7, 10.3, 10.8], "range": [0.9, 0.7, 0.6], "range_without_RPBE": [0.9, 0.7, 0.6]}}}, "in_rev-vdW-DF2": {"apart": {"Rh(acac)*": "Rh to 3 Rh; C to 1 Rh", "O*": "O to 3 Rh", "Rh*": "Rh to 3 Rh", "CH3C(O)2CHC(CH3)O*": "C to 1 Rh (×2); O to 1 Rh (×3)"}, "along_the_path": {"before": {"eV_against_the_top_on_the_structures_mesh": -1.27, "parting_Rh1–O7_Å": 2.13, "forming_C10–O16_Å": 3.52, "bonded": "Rh to 4 Rh; C to 1 Rh; O to 3 Rh"}, "top": {"eV_against_the_top_on_the_structures_mesh": 0.0, "parting_Rh1–O7_Å": 2.05, "forming_C10–O16_Å": 1.89, "bonded": "Rh to 3 Rh; C to 1 Rh; O to 1 Rh; O to 2 Rh"}, "after": {"eV_against_the_top_on_the_structures_mesh": -0.91, "parting_Rh1–O7_Å": 2.09, "forming_C10–O16_Å": 1.37, "bonded": "Rh to 3 Rh; C to 1 Rh; O to 1 Rh (×2)"}}, "at_the_top": {"bonds_to_the_slab_Å": {"Rh1–Rh(s)": [2.42, 2.44, 2.58], "C8–Rh(s)": [2.17], "O15–Rh(s)": [2.13], "O16–Rh(s)": [1.98, 2.07]}, "own_bonds_Å": {"C2–C6": 1.5, "Rh1–O7": 2.05, "C6–O7": 1.27, "C6–C8": 1.46, "C8–C10": 1.5, "C10–C11": 1.51, "C10–O15": 1.3}, "bader_charge_e": -0.84, "bader_charges_e": {"Rh1": 0.3, "C2": -0.0, "C6": 0.79, "O7": -1.1, "C8": -0.1, "C10": 0.85, "C11": 0.04, "O15": -1.06, "O16": -0.78}, "work_function_eV": {"clean": 5.43, "with_it": 4.6}, "d_band_centre_of_the_bonded_atoms_when_clean_eV": -1.77, "largest_move_of_a_slab_atom_Å": 0.25, "wavenumbers_cm-1": "316i 64 80 87 89 119 129 140 170 175 203 216 229 268 286 336 373 449 466 514 555 597 649 818 880 931 964 978 996 1000 1142 1171 1275 1328 1336 1337 1395 1417 1419 1422 1452 2924 2941 2982 2994 3018 3034 3050", "structure_Å": "Rh1 0.00 0.00 1.89; C2 1.91 3.42 3.38; H3 0.91 3.86 3.27; H4 2.65 4.03 2.84; H5 2.16 3.43 4.45; C6 1.91 1.99 2.92; O7 0.89 1.29 3.22; C8 3.09 1.46 2.26; H9 3.95 2.12 2.44; C10 3.44 0.03 2.57; C11 4.06 -0.25 3.92; H12 3.27 -0.19 4.69; H13 4.49 -1.26 3.92; H14 4.85 0.49 4.14; O15 2.69 -0.94 2.13; O16 5.04 0.00 1.56; Rh(s) 1.73 -0.95 0.23; Rh(s) 0.28 1.47 -0.03; Rh(s) -1.14 -1.05 0.03; Rh(s) 2.95 1.46 0.09; Rh(s) 4.42 -1.01 -0.03; Rh(s) 5.68 1.33 0.11"}}, "run_times": ["a search for a fragment's poses with the learned potential PET-MAD (79 atoms): 272 s on 16 vCPUs (AMD EPYC).", "a search for a step's saddles with the learned potential PET-MAD (80 atoms): 1,363 s on 16 vCPUs (AMD EPYC).", "rev-vdW-DF2 search for a saddle and its ends in our DFT code, with the learned potential PET-MAD choosing the steps (80 atoms): 943 s on 16 vCPUs (AMD EPYC).", "rev-vdW-DF2 relaxation of a slab in our DFT code (64 atoms): 27 s on 16 vCPUs (AMD EPYC).", "rev-vdW-DF2 single point on a slab in our DFT code, with a search for lower electronic states, 3 runs (64 to 80 atoms): 18 to 319 s each on 16 vCPUs (AMD EPYC).", "r²SCAN+rVV10 single point on a slab in our DFT code, with a search for lower electronic states, 2 runs (64 to 80 atoms): 101 to 138 s each on 16 vCPUs (AMD EPYC).", "optB88-vdW single point on a slab in our DFT code, with a search for lower electronic states, 2 runs (64 to 80 atoms): 40 to 48 s each on 16 vCPUs (AMD EPYC).", "RPBE single point on a slab in our DFT code, with a search for lower electronic states, 2 runs (64 to 80 atoms): 29 to 46 s each on 16 vCPUs (AMD EPYC).", "searches for saddles and their ends with a learned potential, and not DFT (80 atoms): 19 s on one shared H100.", "rev-vdW-DF2 force constants of an adsorbate by finite differences in our DFT code, 3 runs (80 atoms): 361 to 654 s each on 16 vCPUs (AMD EPYC)."]}